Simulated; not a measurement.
{"formula": "LiSrAs", "space_group": "Pnma", "property": "phonon spectrum", "method": {"name": "harmonic phonons by finite displacements in r²SCAN", "program": "The DFT code for the forces and phonopy 4.13 for the interpolation, with our own scripts for the force constants and sums", "known_error": "In our tests of r²SCAN on insulators without moments, the highest optical frequency at Γ, without any longitudinal shift, was typically 1.3% from the measured one (91 crystals) and the entropy at 298 K 1.2% (62), with nine in ten within about 6 and 4%, but one soft polar mode was 30% too low."}, "notes": ["The force constants are from frozen waves at 8 distinct wavevectors, on a superlattice that is at least 9 Å across.", "The LO–TO splitting is from Born charges and ε∞ found by perturbation theory with r²SCAN.", "The optical frequencies at Γ are without the shift of the longitudinal modes.", "On a superlattice under 10 Å across the displacements may be off by 5% or more, since it has few of the long waves on which they rest.", "The sums over the modes are given whether or not the crystal survives to each temperature, and leave out anharmonicity and thermal expansion.", "An instability between the calculated wavevectors could be missed, as could a weak one to a uniform strain.", "The Debye temperature is that of a Debye spectrum with the same mean frequency, and can lie far from the usual one, which rests on the sound waves.", "The dispersion's lines are in the reciprocal axes of the conventional cell, and run from Γ up to the wave that doubles the primitive cell. A point with * is interpolated, which is least sure for the lowest branches, and can make a real mode imaginary. At ζ = 0 the longitudinal modes have their shift for that direction. On a superlattice under 10 Å across, a low mode with * can be off by half or more, as one was in our test of HfVGe.", "Wavevectors q are in the reciprocal axes of the conventional cell.", "The remaining notes are on the crystal's structure and ground state.", "The gap in r²SCAN is typically 20 to 30% too narrow, by our tests."], "values": {"has_imaginary_modes": false, "highest_frequency_cm-1": 367, "optical_frequencies_at_gamma_cm-1": [75, 85, 87, 92, 93, 101, 102, 109, 115, 119, 121, 121, 125, 132, 135, 135, 137, 147, 148, 150, 153, 237, 253, 259, 264, 333, 338, 345, 346, 347, 348, 351, 356], "highest_longitudinal_frequency_at_gamma_cm-1": 366, "frequencies_at_zone_boundary_cm-1": {"q = (0, 0, 1/2)": [51, 51, 61, 61, 65, 65, 97, 97, 97, 97, 117, 117, 124, 124, 125, 125, 134, 134, 138, 138, 145, 145, 170, 170, 241, 241, 261, 261, 342, 342, 344, 344, 346, 346, 359, 359], "q = (1/2, 0, 1/2)": [52, 52, 78, 78, 80, 80, 80, 80, 101, 101, 113, 113, 119, 119, 131, 131, 131, 131, 133, 133, 149, 149, 159, 159, 251, 251, 264, 264, 342, 342, 344, 344, 346, 346, 359, 359], "q = (1/2, 0, 0)": [53, 53, 62, 62, 82, 82, 95, 95, 97, 97, 102, 102, 116, 116, 127, 127, 131, 131, 138, 138, 144, 144, 172, 172, 255, 255, 268, 268, 337, 337, 341, 341, 348, 348, 361, 361], "q = (0, 1/2, 1/2)": [76, 76, 78, 78, 90, 90, 95, 95, 103, 103, 115, 115, 123, 123, 130, 130, 140, 140, 141, 141, 151, 151, 161, 161, 243, 243, 257, 257, 331, 331, 334, 334, 356, 356, 367, 367], "q = (0, 1/2, 0)": [77, 77, 87, 87, 91, 91, 97, 97, 109, 109, 114, 114, 122, 122, 125, 125, 138, 138, 140, 140, 152, 152, 160, 160, 247, 247, 252, 252, 333, 333, 334, 334, 358, 358, 358, 358], "q = (1/2, 1/2, 1/2)": [78, 78, 78, 78, 99, 99, 99, 99, 110, 110, 110, 110, 115, 115, 115, 115, 138, 138, 138, 138, 157, 157, 157, 157, 256, 256, 256, 256, 333, 333, 333, 333, 364, 364, 364, 364], "q = (1/2, 1/2, 0)": [81, 81, 81, 81, 95, 95, 95, 95, 112, 112, 112, 112, 123, 123, 123, 123, 138, 138, 138, 138, 154, 154, 154, 154, 255, 255, 255, 255, 334, 334, 334, 334, 360, 360, 360, 360]}, "dispersion_cm-1": {"(ζ, 0, 0)": {"ζ = 0": [0, 0, 0, 75, 85, 87, 92, 93, 101, 102, 109, 115, 121, 121, 125, 132, 135, 135, 137, 139, 148, 150, 153, 176, 253, 259, 262, 264, 333, 338, 345, 345, 347, 348, 351, 357], "ζ = 1/4*": [29, 33, 48, 69, 83, 85, 92, 93, 94, 100, 112, 113, 118, 123, 125, 126, 131, 134, 136, 138, 142, 149, 164, 175, 253, 257, 265, 267, 334, 339, 341, 343, 347, 348, 357, 359], "ζ = 1/2": [53, 53, 62, 62, 82, 82, 95, 95, 97, 97, 102, 102, 116, 116, 127, 127, 131, 131, 138, 138, 144, 144, 172, 172, 255, 255, 268, 268, 337, 337, 341, 341, 348, 348, 361, 361]}, "(0, ζ, 0)": {"ζ = 0": [0, 0, 0, 75, 85, 87, 92, 93, 101, 102, 109, 115, 119, 121, 121, 125, 132, 135, 137, 147, 148, 150, 153, 179, 237, 253, 259, 264, 333, 338, 345, 347, 348, 351, 356, 366], "ζ = 1/4*": [54, 57, 74, 83, 85, 91, 91, 96, 103, 105, 108, 116, 116, 118, 128, 135, 136, 137, 140, 141, 145, 149, 151, 173, 240, 253, 255, 256, 331, 340, 341, 342, 350, 354, 355, 364], "ζ = 1/2": [77, 77, 87, 87, 91, 91, 97, 97, 109, 109, 114, 114, 122, 122, 125, 125, 138, 138, 140, 140, 152, 152, 160, 160, 247, 247, 252, 252, 333, 333, 334, 334, 358, 358, 358, 358]}, "(0, 0, ζ)": {"ζ = 0": [0, 0, 0, 75, 85, 87, 92, 93, 102, 109, 115, 115, 119, 121, 121, 125, 132, 135, 137, 147, 148, 149, 153, 177, 237, 253, 259, 267, 333, 338, 345, 345, 348, 351, 356, 361], "ζ = 1/4*": [28, 32, 33, 76, 79, 83, 83, 94, 100, 109, 116, 118, 119, 122, 123, 124, 132, 135, 139, 140, 146, 149, 160, 175, 237, 251, 255, 266, 337, 339, 344, 345, 348, 349, 357, 361], "ζ = 1/2": [51, 51, 61, 61, 65, 65, 97, 97, 97, 97, 117, 117, 124, 124, 125, 125, 134, 134, 138, 138, 145, 145, 170, 170, 241, 241, 261, 261, 342, 342, 344, 344, 346, 346, 359, 359]}}, "density_of_states": {"bin_width_cm-1": 20, "percent_of_modes": [0, 1, 2, 7, 13, 13, 17, 11, 3, 0, 0, 0, 9, 2, 0, 0, 7, 13, 3]}, "mean_frequency_cm-1": 181, "mean_frequency_by_element_cm-1": {"Li": 307, "Sr": 109, "As": 127}, "debye_temperature_of_the_mean_frequency_K": 347, "widest_gap_cm-1": 63, "branch_groups": [{"branches": 24, "range_cm-1": [0, 179], "kinetic_energy_percent": {"As": 49, "Sr": 48}}, {"branches": 4, "range_cm-1": [237, 268], "kinetic_energy_percent": {"Li": 94}}, {"branches": 8, "range_cm-1": [331, 367], "kinetic_energy_percent": {"Li": 96}}], "zero_point_energy_meV_per_atom": 33.7, "vibrational_free_energy_meV_per_atom": {"50 K": 33, "100 K": 29, "200 K": 10, "298 K": -19, "600 K": -152, "1000 K": -388}, "vibrational_entropy_J_per_K_mol_atoms": {"50 K": 3.6, "100 K": 11.6, "200 K": 24.4, "298 K": 33.3, "600 K": 50.0, "1000 K": 62.5}, "isochoric_heat_capacity_J_per_K_mol_atoms": {"50 K": 7.7, "100 K": 15.2, "200 K": 21.2, "298 K": 23.0, "600 K": 24.4, "1000 K": 24.8}, "isochoric_specific_heat_at_298_K_J_per_g_K": 0.408, "mean_on_site_force_constant_N_per_m": {"Li": 40, "Sr": 72, "As": 76}, "rms_displacement_along_one_axis_at_298_K_Å": {"Li": 0.137, "Sr": 0.104, "As": 0.094}, "rms_displacement_along_one_axis_at_0_K_Å": {"Li": 0.093, "Sr": 0.045, "As": 0.044}, "rms_displacement_by_axis_at_298_K_Å": {"Li": {"a": 0.157, "b": 0.121, "c": 0.131}, "Sr": {"a": 0.097, "b": 0.1, "c": 0.113}, "As": {"a": 0.095, "b": 0.086, "c": 0.102}}}, "structure": {"cell": {"a": 7.632, "b": 4.512, "c": 8.086}, "sites": [["Li", "4c", 0.1533, 0.25, 0.0702], ["Sr", "4c", 0.0078, 0.25, 0.7036], ["As", "4c", 0.2764, 0.25, 0.4048]], "relaxed_in": "r²SCAN", "starting_structure": "a measured one from the Crystallography Open Database"}, "ground_state": {"method": "r²SCAN", "program": "dft", "energy_above_hull_meV_per_atom": 0, "magnetic_order": "none"}, "notes_on_the_results": {"notes": ["The zone's boundary is listed only where a wave doubles the cell. The softest mode there has 63% of its kinetic energy on Sr and 35% on As, and moves the atoms mostly along a. Sr moves furthest."]}, "run_times": {"this_property": ["r²SCAN single point (12 atoms, 96 k-points): 16 s on 4 vCPUs (AMD EPYC).", "r²SCAN single point, 50 runs: from 8 s (12 atoms, 96 k-points) to 24 s (24 atoms, 48 k-points) on 16 vCPUs (AMD EPYC), summing to 14 min.", "r²SCAN DFPT permittivity and Born charges with their ground state (12 atoms, 54 k-points, 250-point k-mesh for the density and further k-points of its own for the field's response): 6.2 min on 4 vCPUs (Intel Xeon Platinum 8259CL).", "phonopy, phonon spectrum and thermal properties from given force constants (12 atoms): 3 s on 4 vCPUs (AMD EPYC).", "phonopy, phonon density of states from given force constants (12 atoms): 2 s on 4 vCPUs (AMD EPYC).", "phonopy, phonon dispersion from given force constants (12 atoms): 2 s on 4 vCPUs (AMD EPYC).", "Together these used 4.3 vCPU-hours."]}}